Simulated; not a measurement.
{"formula": "NaEuMo2O8", "space_group": "I-4", "property": "electric field gradients and quadrupole couplings", "method": {"name": "r²SCAN", "program": "dft", "known_error": "In our tests on 74 crystals, none a known magnet or with a U, 83 quadrupole couplings lay typically 10% from the measured ones, but small ones can be far off, and in four salts with nearly degenerate d orbitals Fe's Mössbauer splittings were mostly 1.6 to 3 times too large."}, "notes": ["The gradients are for atoms at rest. Vzz is the tensor's principal value of largest size. A coupling is the size of eQVzz/h, for the isotope's tabulated quadrupole moment Q (Stone, IAEA, INDC(NDS)-0833, 2021). A site's number counts its element's sites in the structure's order.", "Spin–orbit coupling is left out, which can move the gradients at and beside Eu. In our tests it moved some heavy elements' by next to nothing, and Bi's in Bi₂Se₃ by over half.", "The gradients are those of the magnetic state, whose order, uneven filling of the orbitals or slight distortion can give a site a gradient or an asymmetry that the structure's symmetry forbids. Where it makes a site's atoms differ, the largest is given. An NQR line leaves out the hyperfine field of that order, which would split it.", "The remaining notes are on the crystal's structure and ground state.", "r²SCAN puts Eu's filled 4f levels too high, which narrows the gap of a compound of divalent Eu or closes it, and its volume can be 5% too small. It also binds trivalent Eu too weakly, by about 0.6 eV for each Eu atom beyond its usual error, in our test against measurement.", "Beside the open 4f shell of trivalent Ce, Eu or Yb, the gap in r²SCAN usually opens at the 4f levels, and was 4 to 8 times too narrow in our tests on five oxides.", "r²SCAN can choose the wrong magnetic order, or give one to a crystal that really has none."], "caution": "The crystal's structure or ground state is in some doubt; see the notes after the results.", "structure": {"cell": {"a": 5.24, "c": 11.325}, "sites": [["Na", "2a", 0, 0, 0], ["Eu", "2c", 0, 0.5, 0.25], ["Mo", "2b", 0, 0, 0.5], ["Mo", "2d", 0, 0.5, 0.75], ["O", "8g", 0.1462, 0.2392, 0.4117], ["O", "8g", 0.1568, 0.7416, 0.8329]], "relaxed_in": "r²SCAN", "starting_structure": "a calculated one from the Materials Project"}, "values": {"sites": {"Na": {"Vzz_1e21_V_per_m2": -0.35, "asymmetry": 0.0, "Vzz_axis": "along c", "isotope": "23Na", "quadrupole_coupling_size_MHz": 0.89, "highest_NQR_line_MHz": 0.445}, "Eu": {"Vzz_1e21_V_per_m2": null}, "Mo1": {"Vzz_1e21_V_per_m2": 2.02, "asymmetry": 0.0, "isotope": "95Mo", "quadrupole_coupling_size_MHz": 1.07, "highest_NQR_line_MHz": 0.322}, "Mo2": {"Vzz_1e21_V_per_m2": 9.81, "asymmetry": 0.0, "isotope": "95Mo", "quadrupole_coupling_size_MHz": 5.22, "highest_NQR_line_MHz": 1.57}, "O1": {"Vzz_1e21_V_per_m2": 2.94, "asymmetry": 0.41, "isotope": "17O", "quadrupole_coupling_size_MHz": 1.82, "highest_NQR_line_MHz": 0.529}, "O2": {"Vzz_1e21_V_per_m2": 2.93, "asymmetry": 0.41, "isotope": "17O", "quadrupole_coupling_size_MHz": 1.81, "highest_NQR_line_MHz": 0.528}}}, "ground_state": {"method": "r²SCAN", "program": "dft", "energy_above_hull_meV_per_atom": 0, "magnetic_order": "ferromagnetic", "kind_of_order_is_decided_in_this_method": false}, "notes_on_the_results": {"notes": ["In 10²¹ V/m², Vzz comes out as −7.51 (asymmetry 0.00) at Eu. That isn't given as a value, since the f shell isn't half full, and this calculation can't be relied on for which of its orbitals are filled.", "The remaining notes are on the crystal's structure and ground state.", "Its Eu has a moment of about 6 μB, which marks it as trivalent, or nearly so. The real trivalent ion has no moment in its ground state, since its orbital moment, which is left out here, cancels its spin. r²SCAN also puts its one empty majority-spin 4f level at or just above the Fermi level, which closes any real gap or makes it far too narrow.", "The magnetic order is undecided, since the lowest states are too close to rank with confidence."]}, "run_times": {"this_property": ["r²SCAN single point with electric field gradients (12 atoms, 256 k-points, spin-polarised): 1.8 min on 4 vCPUs (Intel Xeon)."]}}